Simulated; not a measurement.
{"formula": "PuRu", "space_group": "Pm-3m", "property": "optical response and colour of a metal", "method": {"name": "r²SCAN", "program": "dft", "known_error": "In our tests on 21 metals, its reflectance near 633 nm missed the measured one by 4 percentage points in the median, but by 19 to 28 in copper, TiN and AuAl₂, and in an earlier test by 38 in VN."}, "notes": ["The spectrum is that of independent particles, without local fields or spin–orbit coupling. The free electrons' damping isn't calculated, but taken as 0.1 eV. The transitions between bands are smeared by 0.1 eV, and their lifetimes, which would smooth peaks and dips, are left out.", "A reflectance is a flat surface's at normal incidence, and the colour is that of its mirror reflection in daylight. They and ε are means over polarisations. The film is free-standing and has that mean ε, and the sunlight is AM1.5G. The sphere is far smaller than the wavelength, and a value for a range is a mean over photon energy. The dip is the lowest clear local minimum from 390 to 750 nm, and its place is only rough.", "These are the figures of the magnetic order that is given, and can change much with that order. The plasma energy and colour can be far off if the moments are false. Correlation, which makes the electrons of a narrow f band heavier, is left out, so the real plasma energies are probably lower. r²SCAN misplaces the f levels of Pu, so the transitions from or to them are unreliable.", "The lowest plasmon is taken as the first energy at which ε₁ rises through zero with an ε₂ under 2, or under 5 if that zero is sharp. The strongest peak of energy loss can lie far higher. Over 8 eV ε₁ often grazes zero, so the plasmon can be many eV wide, and another zero could have counted. Its energy hasn't been tested against measurement.", "The remaining notes are on the crystal's structure and ground state.", "A partly filled 5f shell has several states in r²SCAN, and a calculation can end in one that is up to 0.1 eV per atom above the lowest, with another gap and another ranking of the magnetic orders. In our tests, r²SCAN's volumes for metals with moments on plutonium ran from 6% too small to 10% too large.", "The ground state's moments on plutonium are the spins alone, without the orbital moments that spin–orbit coupling brings. The real moments on plutonium, and their order, may be quite different, and in many such metals they vanish.", "DFT can miss strong correlation in the 5f bands of plutonium, so the real states at the Fermi level may be quite different.", "The magnetic orders were compared without spin–orbit coupling, which is strong on Ru, and can change which is lowest.", "r²SCAN can give a metal moments that are too large, or that the real one lacks, and can choose the wrong order."], "values": {"unscreened_plasma_energy_of_free_electrons_eV": 5.08, "lowest_plasmon_eV": 12.27, "interband_onset_eV": null, "reflectance_percent": {"450 nm": 55, "550 nm": 54, "633 nm": 56, "650 nm": 58}, "permittivity_at_633_nm": {"ε1": -2.2, "ε2": 20}, "dip_in_reflectance": {"wavelength_nm": 490, "reflectance_percent": 52}, "interband_ε2": {"0.5 eV": 45, "0.75 eV": 40, "1 eV": 70, "1.25 eV": 48, "1.5 eV": 37, "2 eV": 21, "3 eV": 22, "5 eV": 12}, "plasmonic_quality_−ε1/ε2_at_633_nm": 0.11, "colour_CIELAB": {"L*": 79, "a*": 3, "b*": 0, "C*": 3}, "sunlight_absorbed_by_an_opaque_piece_percent": 37, "daylight_through_a_10_nm_film_percent": 21, "absorption_of_a_small_sphere_in_water_um2_per_um3": {"400 to 700 nm": 12, "700 to 1350 nm": 3.3}, "mean_interband_ε2_from_800_to_2500_nm": 49}, "structure": {"cell": {"a": 3.397}, "sites": [["Pu", "1a", 0, 0, 0], ["Ru", "1b", 0.5, 0.5, 0.5]], "relaxed_in": "r²SCAN", "starting_structure": "a measured one from the Crystallography Open Database"}, "ground_state": {"method": "r²SCAN", "program": "dft", "energy_above_hull_meV_per_atom": 25, "magnetic_order": "ferrimagnetic"}, "notes_on_the_results": {"notes": ["The mean ε₁ first rises through zero at 0.74 eV, but with an ε₂ of 46 that is too damped to count as a plasmon. The lowest zero that is sharp, or has little loss, is the plasmon at 12.27 eV.", "Up to 8 eV, the mean ε₂ of the transitions between bands has a local peak of 71 at 1.0 eV. It is already over 1 at 0.3 eV, the lowest energy that is looked at, so no onset is given. A clear window, in which it stays under 1 just above the plasmon, is looked for only where the plasmon lies under 5 eV.", "The absorption of a small sphere of it in water has no strong, clear peak between 0.5 and 5 eV, but rises to 44 μm² per μm³ by 5 eV. The sphere's plasmon needs ε₁ near −3.5 and a small ε₂."]}, "run_times": {"this_property": ["r²SCAN single point with independent-particle optics (2 atoms, 5,488 k-points, 30 empty bands, spin-polarised): 2.6 min on 4 vCPUs (AMD EPYC)."]}}